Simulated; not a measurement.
{"formula": "NaIn4I5", "space_group": "I4/m", "property": "electric field gradients and quadrupole couplings", "method": {"name": "r²SCAN+rVV10", "program": "dft", "known_error": "In our tests on 74 crystals, 83 quadrupole couplings of various elements lay typically 10% from the measured ones, and within 25% four times in five, though small ones can be far off."}, "notes": ["The gradients are for atoms at rest. Vzz is the tensor's principal value of largest size. A coupling is the size of eQVzz/h, for the isotope's tabulated quadrupole moment Q (Stone, IAEA, INDC(NDS)-0833, 2021). A site's number counts its element's sites in the structure's order.", "Spin–orbit coupling is left out, which can move the gradients at and beside In and I. In our tests it moved some heavy elements' by next to nothing, and Bi's in Bi₂Se₃ by over half.", "The remaining notes are on the crystal's structure and ground state.", "The gap of a halide in r²SCAN+rVV10 is typically 25 to 35% too narrow, by our tests."], "values": {"sites": {"Na": {"Vzz_1e21_V_per_m2": 0.49, "asymmetry": 0.0, "isotope": "23Na", "quadrupole_coupling_size_MHz": 1.23, "highest_NQR_line_MHz": 0.614}, "In": {"Vzz_1e21_V_per_m2": 0.84, "asymmetry": 0.69, "isotope": "115In", "quadrupole_coupling_size_MHz": 15.6, "highest_NQR_line_MHz": 2.5}, "I1": {"Vzz_1e21_V_per_m2": -10.0, "asymmetry": 0.0, "Vzz_axis": "along c (towards a neighbouring Na)", "isotope": "127I", "quadrupole_coupling_size_MHz": 166, "highest_NQR_line_MHz": 49.9}, "I2": {"Vzz_1e21_V_per_m2": -6.39, "asymmetry": 0.11, "Vzz_axis": "at right angles to c (towards a neighbouring Na)", "isotope": "127I", "quadrupole_coupling_size_MHz": 106, "highest_NQR_line_MHz": 31.8}}}, "structure": {"cell": {"a": 10.74, "c": 6.798}, "sites": [["Na", "2a", 0, 0, 0], ["In", "8h", 0.1961, 0.4045, 0], ["I", "2b", 0, 0, 0.5], ["I", "8h", 0.1045, 0.7242, 0]], "relaxed_in": "r²SCAN+rVV10", "starting_structure": "a calculated one from the Alexandria database"}, "ground_state": {"method": "r²SCAN+rVV10", "program": "dft", "energy_above_hull_meV_per_atom": 55, "magnetic_order": "none"}, "notes_on_the_results": {"notes": ["By Löwdin's projections, I1's p orbital along the axis of Vzz holds 1.89 electrons, and the two across it 1.72 each on average; I2's p orbital along the axis of Vzz holds 1.82 electrons, and the two across it 1.73 each on average. These counts move charge from anions to cations, so they compare only between sites with like neighbours, and to about 0.03 electron. In our tests an imbalance of under 0.2 electron followed the gradient poorly."]}, "run_times": {"this_property": ["r²SCAN+rVV10 single point with electric field gradients (10 atoms, 96 k-points): 31 s on 4 vCPUs (Intel Xeon).", "r²SCAN+rVV10 single point (10 atoms, 96 k-points): 40 s on 4 vCPUs (Intel Xeon).", "Together these used 4.7 vCPU-minutes."]}}